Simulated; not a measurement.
{"formula": "Zn(HSeO3)2·2H2O", "space_group": "P2_1/c", "property": "spin–orbit splittings at the band edges", "method": {"name": "r²SCAN with spin–orbit coupling", "program": "dft", "known_error": "In our tests on 11 semiconductors with no atom heavier than tellurium, r²SCAN's split-off energies were typically 5% under the measured ones (in Carrier and Wei, arXiv:cond-mat/0403409), while its gaps are usually too narrow, and its spin splittings have had only one test against measurement (Sakano et al., arXiv:1205.3005)."}, "notes": ["The bands, and so the gap, were made self-consistent with spin–orbit coupling, with no atom moved.", "The crystal has an inversion, which with time reversal keeps every level twofold, so no band's spins are split.", "Coordinates of k are in the reciprocal axes of the conventional cell.", "The remaining notes are on the crystal's structure and ground state.", "The gap in r²SCAN+rVV10 is typically 20 to 30% too narrow, by our tests."], "structure": {"cell": {"a": 7.065, "b": 6.8, "c": 8.376, "beta": 120.75}, "sites": [["Zn", "2a", 0, 0, 0], ["H", "4e", 0.1121, 0.2152, 0.3725], ["H", "4e", 0.2028, 0.1602, 0.5825], ["H", "4e", 0.495, 0.5279, 0.2634], ["Se", "4e", 0.3344, 0.7354, 0.3899], ["O", "4e", 0.0811, 0.679, 0.3454], ["O", "4e", 0.1963, 0.2332, 0.0016], ["O", "4e", 0.2891, 0.5682, 0.7534], ["O", "4e", 0.3455, 0.5441, 0.2455]], "relaxed_in": "r²SCAN+rVV10", "starting_structure": "a measured one from the Crystallography Open Database"}, "values": {"r²SCAN_gap_without_the_coupling_eV": 4.72, "r²SCAN_gap_with_the_coupling_eV": 4.71, "valence_top_at": "near k = (0.33, 0, −0.54)", "conduction_bottom_at": "zone-boundary point k = (0.5, 0, 0)", "valence_spin_splitting_meV": 0, "valence_spin_splitting_coefficient_α_eV_Å": 0, "conduction_spin_splitting_meV": 0, "conduction_spin_splitting_coefficient_α_eV_Å": 0}, "ground_state": {"method": "r²SCAN+rVV10", "program": "dft", "energy_above_hull_meV_per_atom": 0, "magnetic_order": "none"}, "notes_on_the_results": {"notes": ["Without the coupling, neither edge is a threefold level that lies clear of the other bands, so no split-off energy is given.", "The remaining notes are on the crystal's structure and ground state.", "Its volume ends 5% smaller than in the measured structure from which it began. The calculation leaves out thermal and zero-point expansion."]}, "run_times": {"this_property": ["r²SCAN single point (34 atoms, 30 k-points): 12 s on 4 vCPUs (AMD EPYC).", "r²SCAN single point (34 atoms, 120 k-points): 13 s on 16 vCPUs (AMD EPYC).", "r²SCAN single point with band energies, 3 runs (34 atoms, 30 k-points): from 8 s (bands at 10 k-points) to 14 s (bands at 85 k-points) on 16 vCPUs (AMD EPYC), summing to 32 s.", "r²SCAN+SOC single point with band energies (34 atoms, 30 k-points, with a search for the band edges over many further k-points): 25 s on 16 vCPUs (AMD EPYC).", "Together these used 19 vCPU-minutes."]}}